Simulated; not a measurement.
{"formula": "Sc5IrPt2In2", "space_group": "P4/mbm", "property": "Bader charges", "method": {"name": "r²SCAN, with Bader's analysis of the density", "program": "our DFT code", "known_error": "In our tests on over 100 crystals, our DFT code's and VASP's mean charges of an element differed by 0.01 e in the median, and by about 0.3 e at most, in perchlorates, where our DFT code's match a calculation with all the electrons."}, "notes": ["A Bader charge is not an oxidation state: in a salt it's usually smaller, and in an alloy it also counts how the atoms share the space.", "Our own script averages the atoms' charges, and gives any maximum of the density on a bond between two like atoms of a non-metal or metalloid to those atoms.", "Electrons between the atoms, as in an electride, count as an atom's unless the density has a maximum there.", "The values leave out spin–orbit coupling."], "structure": {"cell": {"a": 11.231, "c": 3.25}, "sites": [["Sc", "2c", 0, 0.5, 0.5], ["Sc", "8j", 0.0661, 0.1894, 0.5], ["Ir", "2a", 0, 0, 0], ["Pt", "4g", 0.366, 0.866, 0], ["In", "4g", 0.1734, 0.6734, 0]], "relaxed_in": "r²SCAN", "starting_structure": "a calculated one from the Alexandria database"}, "values": {"mean_charges_e": {"Sc": 1.54, "Ir": -2.59, "Pt": -1.95, "In": -0.61}, "mean_basin_volumes_Å3": {"Sc": 11.6, "Ir": 32.5, "Pt": 27.7, "In": 29.6}}, "ground_state": {"method": "r²SCAN", "program": "our DFT code", "energy_above_hull_meV_per_atom": 87, "magnetic_order": "none"}, "run_times": {"this_property": ["Our DFT code, r²SCAN single point with Bader charges (20 atoms, 256 k-points): 45 s on 16 vCPUs (Intel Xeon)."]}}